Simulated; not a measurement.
{"formula": "Cu2Cd0.9Zn0.1GeTe4", "space_group": "I-42m", "property": "random alloy", "of": {"alloy": "Cu2Cd1-xZnxGeTe4", "x": 0.1}, "method": {"name": "r²SCAN+rVV10 on a special quasirandom cell of 80 atoms, at 0 K and without the entropy of mixing; the gap is HSE06's without spin–orbit coupling, self-consistent on one k-point, plus what a dense mesh adds in the end members, and with degenerate band edges averaged", "program": "The DFT code, and icet 4.0 for the arrangement", "known_error": "In our tests on 80 compounds of Cu or Ag, HSE06 missed the measured gap by 0.35 eV on average, and was usually too narrow."}, "notes": ["The gap with spin–orbit coupling is HSE06's, less the 0.15 eV that the coupling takes from the end members' gaps in r²SCAN+rVV10, in proportion.", "In our tests two codes' mixing energies differed by up to 1.3 meV per atom, which here would be 0.12 eV in the interaction parameter.", "The cell holds a single Zn atom, so it shows an isolated impurity and no clusters.", "The distances are means over each shared site's 4 nearest atoms.", "The formation energy is relative to fcc Cu, hcp Cd, hcp Zn, diamond Ge and trigonal Te.", "Coordinates of k are in the reciprocal axes of the conventional cell."], "values": {"band_gap_eV": 0.65, "band_gap_with_spin_orbit_eV": 0.5, "gap_type": "indirect", "valence_top_at": "Γ", "conduction_bottom_at": "zone-boundary point k = (0.5, 0.5, 0)", "least_direct_gap_eV": 0.71, "bowing_at_this_x_eV": 0.1, "end_members_gaps_in_this_structure_eV": {"Cu2CdGeTe4": 0.68, "Cu2ZnGeTe4": 0.39}, "mixing_energy_meV_per_atom": 0.4, "interaction_parameter_eV_per_shared_site": 0.038, "formation_energy_eV_per_atom": -0.2, "density_g_per_cm3": 6.05, "volume_Å3_per_atom": 28.04, "volume_above_vegards_law_percent": 0.0, "mean_nearest_neighbour_distances_Å": {"Cd–Te": 2.82, "Zn–Te": 2.67}}, "structure": {"cell": {"a": 6.134, "c": 11.924}, "sites": [["Cu", "4d", 0, 0.5, 0.25], [{"Cd": 0.9, "Zn": 0.1}, "2a", 0, 0, 0], ["Ge", "2b", 0, 0, 0.5], ["Te", "8i", 0.2372, 0.2372, 0.3627]], "relaxed_in": "r²SCAN+rVV10", "starting_structure": "one between the relaxed Cu2CdGeTe4 and Cu2ZnGeTe4, both begun in the structure of Cu2CdGeTe4, which is a calculated one from the Materials Project"}, "ground_state": {"method": "r²SCAN+rVV10", "program": "dft", "energy_above_hull_meV_per_atom": 14}, "notes_on_the_results": {"notes": ["Among measured and predicted phases the hull is of Cu3GeTe4 (I-42m), CdTe (F-43m), GeTe (R-3m) and ZnTe (F-43m), and lies 14 meV per atom below the end members in this structure, from which the mixing energy is taken.", "The structure is the supercell's average, in Cu2CdGeTe4's symmetry, and the atoms lie up to 0.14 Å from its sites. A learned potential took the relaxation's first steps, and DFT finished it."]}, "run_times": {"this_property": ["r²SCAN+rVV10 single point, 6 runs (8 atoms): from 6 s (36 k-points, spin-polarised) to 19 s (200 k-points) on 4 vCPUs, summing to 72 s.", "r²SCAN+rVV10 relaxation (8 atoms, 75 k-points, 5 steps): 19 s on 4 vCPUs (Intel Xeon).", "r²SCAN+rVV10 single point with band energies, 4 runs (8 atoms, 5×5×5 k-mesh): from 13 s (bands at 7 k-points) to 24 s (bands at 70 k-points) on 4 vCPUs, summing to 72 s.", "r²SCAN+rVV10+SOC single point with band energies (8 atoms, 75 k-points, bands at 9 k-points): 59 s on 4 vCPUs (Intel Xeon Platinum 8488C).", "r²SCAN+rVV10+SOC single point with density of states (8 atoms, 75 k-points, 600-point k-mesh for the density of states): 3.8 min on 4 vCPUs (Intel Xeon 6975P-C).", "The learned potential PET-MAD, first guess at the structure, which DFT may not use (8 atoms): 11 s on 4 vCPUs (AMD EPYC).", "r²SCAN+rVV10 single point, 7 runs (8 atoms): from 17 s (147 k-points, light settings) to 42 s (432 k-points) on 4 vCPUs (Intel Xeon), summing to 3.3 min.", "r²SCAN+rVV10 relaxation, 2 runs: 9 s (8 atoms, 200 k-points, 5 steps) and 3.6 min (80 atoms, 2×2×2 k-mesh, 4 steps) on 16 vCPUs (Intel Xeon).", "r²SCAN+rVV10 single point with band energies, 3 runs: from 17 s (8 atoms, 200 k-points, bands at 112 k-points) to 29 s (80 atoms, 1 k-point, bands at 2 k-points) on 16 vCPUs, summing to 66 s.", "r²SCAN+rVV10 single point with band energies, 3 runs (8 atoms): from 9 s (10 k-points, bands at 2 k-points) to 30 s (200 k-points, bands at 14 k-points) on 4 vCPUs (Intel Xeon), summing to 49 s.", "The learned potential PET-MAD, relaxations of the shaken end members, with the choice of their supercell (80 atoms): 44 s on 4 vCPUs (AMD EPYC).", "HSE06 single point with band energies, 4 runs (8 atoms, bands at 2 k-points): from 12 s (10 k-points) to 33 s (75 k-points) on 16 vCPUs, summing to 84 s.", "icet and the learned potential PET-MAD, search for a special quasirandom structure, and its relaxation to start DFT from (80 atoms): 40 s on 4 vCPUs (AMD EPYC).", "r²SCAN+rVV10+SOC single point with band energies, 2 runs (8 atoms, 10 k-points, bands at 2 k-points): 21 to 25 s each on 4 vCPUs (Intel Xeon).", "HSE06 single point with unfolded bands (80 atoms, 1 k-point, bands at 2 k-points): 32 min on 32 vCPUs (Intel Xeon).", "Together these used 20 vCPU-hours.", "Of these, the runs added for a random alloy's supercell (methods run: r²SCAN+rVV10, a learned potential, HSE06, r²SCAN+rVV10+SOC) used 20 vCPU-hours.", "A calculation may also rest on runs that weren't added for it.", "Its runs, timed or not, include those on its pure end members."]}}